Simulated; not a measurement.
{"formula": "Y2Mn4Ga3C3", "space_group": "C2", "property": "Bader charges", "method": {"name": "r²SCAN, with Bader's analysis of the density", "program": "our DFT code", "known_error": "In our tests on over 100 crystals, our DFT code's and VASP's mean charges of an element differed by 0.01 e in the median, and by about 0.3 e at most, in perchlorates, where our DFT code's match a calculation with all the electrons."}, "notes": ["A Bader charge is not an oxidation state: in a salt it's usually smaller, and in an alloy it also counts how the atoms share the space.", "Our own script averages the atoms' charges, and gives any maximum of the density on a bond between two like atoms of a non-metal or metalloid to those atoms.", "Electrons between the atoms, as in an electride, count as an atom's unless the density has a maximum there.", "The remaining notes are on the crystal's structure and ground state.", "r²SCAN can give a metal moments that are too large, or that the real one lacks, and can choose the wrong order."], "caution": "The crystal's structure or ground state is in some doubt; see the notes after the results.", "values": {"mean_charges_e": {"Y": 1.69, "Mn": 0.79, "Ga": -0.62, "C": -1.56}, "mean_basin_volumes_Å3": {"Y": 14.0, "Mn": 10.9, "Ga": 19.1, "C": 11.6}}, "structure": {"cell": {"a": 9.285, "b": 5.351, "c": 13.516, "beta": 103.12}, "sites": [["Y", "4c", 0.0407, 0, 0.1308], ["Y", "4c", 0.0409, 0.1604, 0.6318], ["Mn", "4c", 0.107, 0.4927, 0.8227], ["Mn", "4c", 0.1105, 0.6796, 0.3244], ["Mn", "4c", 0.2285, 0.4988, 0.1775], ["Mn", "4c", 0.2322, 0.6518, 0.6755], ["Ga", "2a", 0, 0.5079, 0], ["Ga", "2b", 0, 0.6525, 0.5], ["Ga", "4c", 0.2453, 0.2432, 0.9993], ["Ga", "4c", 0.2458, 0.9177, 0.5006], ["C", "4c", 0.0863, 0.3558, 0.2468], ["C", "4c", 0.095, 0.812, 0.7528], ["C", "4c", 0.2438, 0.3222, 0.7554]], "relaxed_in": "r²SCAN", "starting_structure": "a calculated one from the Open Quantum Materials Database"}, "ground_state": {"method": "r²SCAN", "program": "our DFT code", "energy_above_hull_meV_per_atom": 15, "magnetic_order": "ferrimagnetic", "kind_of_order_is_decided_in_this_method": false}, "notes_on_the_results": {"notes": ["The remaining notes are on the crystal's structure and ground state.", "The crystal's relaxation began in space group C2/c with 24 atoms in the primitive cell, and didn't keep that symmetry.", "The magnetic order is undecided, since the lowest states are too close to rank with confidence.", "Against the structure on which the magnetic orders were first compared, the lowest one's relaxation shifts atoms by up to 0.11 Å."]}, "run_times": {"this_property": ["Our DFT code, r²SCAN single point with Bader charges (24 atoms, 288 k-points, spin-polarised): 3.2 min on 16 vCPUs (AMD EPYC)."]}}